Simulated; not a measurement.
{"formula": "Ag2TcF6", "space_group": "P4_2/mnm", "property": "electric field gradients and quadrupole couplings", "method": {"name": "r²SCAN", "program": "dft", "known_error": "In our tests on 74 crystals, none a known magnet or with a U, 83 quadrupole couplings lay typically 10% from the measured ones, but small ones can be far off, and in four salts with nearly degenerate d orbitals Fe's Mössbauer splittings were mostly 1.6 to 3 times too large."}, "notes": ["The gradients are for atoms at rest. Vzz is the tensor's principal value of largest size. A coupling is the size of eQVzz/h, for the isotope's tabulated quadrupole moment Q (Stone, IAEA, INDC(NDS)-0833, 2021). A site's number counts its element's sites in the structure's order.", "The gradients are those of the magnetic state, whose order, uneven filling of the orbitals or slight distortion can give a site a gradient or an asymmetry that the structure's symmetry forbids. Where it makes a site's atoms differ, the largest is given. An NQR line leaves out the hyperfine field of that order, which would split it.", "The remaining notes are on the crystal's structure and ground state.", "r²SCAN can choose the wrong magnetic order, or give one to a crystal that really has none."], "caution": "Some of these results are doubtful; see the notes after them.", "values": {"sites": {"Ag": {"Vzz_1e21_V_per_m2": 1.99, "asymmetry": 0.97}, "Tc": {"Vzz_1e21_V_per_m2": 2.14, "asymmetry": 0.07, "Vzz_axis": "at right angles to c", "isotope": "99Tc", "quadrupole_coupling_size_MHz": 6.69, "highest_NQR_line_MHz": 1.11}, "F1": {"Vzz_1e21_V_per_m2": 11.5, "asymmetry": 0.35}, "F2": {"Vzz_1e21_V_per_m2": 10.7, "asymmetry": 0.47}}}, "structure": {"cell": {"a": 5.224, "c": 10.52}, "sites": [["Ag", "4e", 0, 0, 0.3385], ["Tc", "2a", 0, 0, 0], ["F", "4f", 0.263, 0.263, 0], ["F", "8j", 0.3209, 0.3209, 0.3639]], "relaxed_in": "r²SCAN", "starting_structure": "a calculated one from the Open Quantum Materials Database"}, "ground_state": {"method": "r²SCAN", "program": "dft", "energy_above_hull_meV_per_atom": 0, "magnetic_order": "ferromagnetic", "kind_of_order_is_decided_in_this_method": false}, "notes_on_the_results": {"notes": ["Among the atoms of Tc, Vzz lies along 2 different directions.", "By Löwdin's projections, Tc's d orbitals hold 4.77 electrons, and dxy + dx²−y² − (dxz + dyz)/2 − dz² is −0.02, with z along the axis of Vzz. These counts move charge from anions to cations, so they compare only between sites with like neighbours, and to about 0.03 electron. A positive imbalance makes Vzz more positive, but uneven p orbitals, which aren't counted, often outweigh it.", "Where the asymmetry is near 1, Vzz's sign and axis say little.", "The remaining notes are on the crystal's structure and ground state.", "The magnetic order is undecided, since the lowest states are too close to rank with confidence.", "The gap depends on the order: in r²SCAN and on the same k-points, another state, with opposed spins and no net moment, has a gap that is 0.14 eV wider.", "Without a U, the gap in r²SCAN of a compound with moments on an open d shell can be several times too narrow."]}, "run_times": {"this_property": ["r²SCAN single point with electric field gradients (18 atoms, 128 k-points, spin-polarised): 57 s on 4 vCPUs (Intel Xeon).", "r²SCAN single point (18 atoms, 128 k-points, spin-polarised): 86 s on 4 vCPUs (Intel Xeon).", "Together these used 9.5 vCPU-minutes."]}}